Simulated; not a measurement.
{"formula": "GaN", "space_group": "F-43m", "property": "relaxed structure and ground state", "method": {"name": "r²SCAN+D3", "program": "dft", "in_general": "The crystal is relaxed with density functional theory in a plane-wave PAW code, using r²SCAN+D3, with spin. That is r²SCAN, a meta-GGA functional, with the D3(BJ) correction for dispersion forces. DFT starts from a learned potential's guess (PET-MAD or PET-OMat) where that lies near the starting structure, and from the starting structure too where the guess goes far. A few collinear magnetic orders are tried wherever a moment survives, and the relaxation keeps the starting symmetry unless such an order lowers it. All this is at 0 K, for perfectly ordered crystals, without zero-point energy, spin–orbit coupling or a Hubbard U. D3 adds an attraction between pairs of atoms, whose strength goes by their elements and their numbers of neighbours. It is used with Becke–Johnson damping and without its three-body term. D4 has one, but its pair terms differ too, since they depend on charges and have other fitted numbers. In the binding between layers, chains or molecules, that difference outweighed the triples in about half of 38 crystals that we compared. For some elements the pairs' strength can change abruptly with the number of neighbours, which put steps of up to 75 meV per atom in the energies of their measured crystals as we scaled the cells. Such steps turned up with Cr, Mn, Fe, Co, Ni, Ge, Mo, Tc, Ru, Pd, In, Sn, W, Re, Tl and Pb, though seldom with some of them."}, "structure": {"cell": {"a": 4.485}, "sites": [["Ga", "4a", 0, 0, 0], ["N", "4c", 0.25, 0.25, 0.25]], "relaxed_in": "r²SCAN+D3", "starting_structure": "a calculated one from the Open Quantum Materials Database", "before_relaxation": {"space_group": "F-43m", "cell": {"a": 4.516}, "sites": [["Ga", "4a", 0, 0, 0], ["N", "4c", 0.25, 0.25, 0.25]]}}, "values": {"volume_Å3_per_atom": 11.27, "density_g_per_cm3": 6.17, "formation_energy_eV_per_atom": -0.695, "band_gap_eV": 2.23, "least_direct_gap_eV": 2.23, "magnetic_order": "none"}, "notes_on_the_results": {"notes": ["Relaxed GaN: space group F-43m, 2 atoms in the primitive cell, 11.27 Å³ per atom, 6.17 g/cm³", "Neighbours: Ga has 4 N at 1.94 Å [GaN₄ tetrahedron]. N has 4 Ga at 1.94 Å. The shortest Ga–Ga distance is 3.17 Å.", "Formation energy: −0.695 eV per atom, from α-Ga (space group Cmce) and N₂ molecules.", "Magnetism: no moments survive from a start with parallel spins.", "Band gap (r²SCAN+D3): 2.23 eV, direct, at Γ."]}, "run_times": {"this_calculation": ["r²SCAN+D3 single point, 2 runs (2 atoms): 3 s (7×7×7 k-mesh, spin-polarised) and 3 s (12×12×12 k-mesh) on 4 vCPUs (AMD EPYC).", "r²SCAN+D3 relaxation (2 atoms, 7×7×7 k-mesh, 4 steps): 3 s on 4 vCPUs (AMD EPYC).", "r²SCAN+D3 single point with band energies, 2 runs (2 atoms, 7×7×7 k-mesh): 1 s (bands at 2 k-points) and 3 s (bands at 96 k-points) on 4 vCPUs (AMD EPYC).", "s-dftd3, D3 dispersion energies at several volumes (2 atoms): 1 s on 4 vCPUs (AMD EPYC).", "Together these used 56 vCPU-seconds."]}}